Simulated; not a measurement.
{"formula": "Ba2CdBr6", "space_group": "P2_1/c", "property": "lattice thermal conductivity", "of": {"temperature_K": 600}, "method": {"name": "the phonons' Boltzmann equation with three-phonon, four-phonon and isotope scattering, and wave-like tunnelling between branches, on forces from r²SCAN+rVV10", "program": "The DFT code, phono3py 4.13 and FourPhonon 1.3, with our own scripts for the force constants", "known_error": "In our tests near 300 K, some in PBEsol, crystals that were too anharmonic for this method or had imaginary modes came out at 0.3 to 4 times the measured value."}, "notes": ["The crystal is taken as perfectly ordered, and any mixing of its elements on one kind of site, as in a solid solution, would usually lower the conductivity, and greatly if their masses differ widely.", "An element's sites are numbered in the order in which the structure lists them.", "Wavevectors q are in the reciprocal axes of the conventional cell.", "The remaining notes are on the crystal's structure and ground state.", "The gap of a halide in r²SCAN+rVV10 is typically 25 to 35% too narrow, by our tests."], "caution": "Some of these results are doubtful; see the notes after them.", "structure": {"cell": {"a": 6.917, "b": 8.416, "c": 12.11, "beta": 123.46}, "sites": [["Ba", "4e", 0.2902, 0.1101, 0.7428], ["Cd", "2a", 0, 0, 0], ["Br", "4e", 0.1616, 0.0218, 0.2604], ["Br", "4e", 0.2097, 0.696, 0.0512], ["Br", "4e", 0.3875, 0.1686, 0.0509]], "relaxed_in": "r²SCAN+rVV10", "starting_structure": "a calculated one from the Alexandria database"}, "values": {"conductivity_W_per_m_K": null}, "ground_state": {"method": "r²SCAN+rVV10", "program": "dft", "energy_above_hull_meV_per_atom": 10, "magnetic_order": "none"}, "notes_on_the_results": {"notes": ["The conductivity isn't settled, since in displacements as large as thermal motion's at 600 K the cubic forces are 36.3% of the harmonic ones, and we trust force constants of the lattice at rest only up to 30%. The fitted force constants give no imaginary phonon.", "Its phonons' widths are on average 11.5% of their frequencies, where we trust this perturbation theory only up to 8%. The solution itself came to 0.40 W/(m K), as a mean over directions. That and the figures below may be far off, and count as no values. In our tests, crystals that were too anharmonic mostly came out at 0.4 to 0.9 times their measured conductivities, but CuI at 4 times. The force constants were fitted to the forces in 78 randomly displaced supercells, with Born charges found by perturbation theory with r²SCAN.", "By direction, the solution came to 0.36 W/(m K) along a, 0.41 along b and 0.38 along c, and its principal values are 0.35, 0.41 and 0.43. The lowest lies 17° from a.", "The heat capacity is 1.26 MJ/(m³ K). In displacements as large as classical thermal motion's, the cubic forces are 36% of the harmonic ones. The strongest bonds set that figure, which says little of a loosely held atom. Over all the modes, most of which carry little heat, the phonons' widths are on average 11.5% of their frequencies. Four-phonon collisions make 22% of the scattering of those that carry the heat.", "Half of the heat is carried by phonons below 22 cm⁻¹, and nine tenths below 76, in a spectrum that reaches 183. Half is carried by free paths of over 6.6 nm, in modes that hold 0.67% of the heat capacity. Half is carried by phonons that are faster than 1.4 km/s, and half by those that live longer than 4.1 ps. These medians follow whichever modes still carry the heat, so more scattering can raise them.", "By frequency, in steps of 20 cm⁻¹ from zero, the shares of the heat are 44, 33, 9, 5, 4 and 3%, with 3% above 120. By branch, counted from the lowest at each wavevector, the first 6 carry 22, 26, 22, 3, 3 and 2%, and the other 48 together 21%.", "These are the 8 modes with the largest shares of the heat on this mesh of 405 wavevectors, each with its number of equivalent wavevectors, its frequency, speed and lifetime, and their joint share: branch 3 at q = (0, 1/9, 0), ×2, 12 cm⁻¹, 2.6 km/s, 23 ps, 3.9%; branch 3 at q = (0, 1/9, 1/5), ×4, 24 cm⁻¹, 2.8 km/s, 5.3 ps, 2.5%; branch 2 at q = (0, 1/9, 0), ×2, 8 cm⁻¹, 1.8 km/s, 31 ps, 2.3%; branch 3 at q = (0, 0, 1/5), ×2, 19 cm⁻¹, 2.8 km/s, 7.2 ps, 2.1%; branch 3 at q = (1/9, 1/9, −1/5), ×4, 22 cm⁻¹, 2.7 km/s, 4.8 ps, 2.0%; branch 1 at q = (0, 1/9, 1/5), ×4, 10 cm⁻¹, 1.5 km/s, 14 ps, 1.9%; branch 2 at q = (1/9, 1/9, 0), ×4, 12 cm⁻¹, 1.6 km/s, 12 ps, 1.9%; branch 2 at q = (0, 0, 1/5), ×2, 12 cm⁻¹, 1.7 km/s, 17 ps, 1.9%. The modes nearest Γ also stand for the longer waves that the mesh misses, so their shares, and those of the lowest frequencies, depend on the mesh. The four-phonon rates are sampled at random, so the lifetime and share of a mode that is scattered mostly that way can be far off.", "It would be 17% higher without four-phonon scattering, the same with one isotope of each element, and the same by relaxation times, which treat every collision as resisting the flow. Tunnelling between modes gives 51% of it, or 0.20 W/(m K), which is left out of the shares of the heat above. Our own correction for the longest sound waves, which phono3py's mesh samples poorly, gives 7% of the conductivity. In grains of 100 nm, whose walls scatter every phonon, it is 0.37 W/(m K), or 92% as much. That includes 0.20 W/(m K) of tunnelling, which was calculated again with the walls' scattering added to the modes' widths. Of the heat in those grains, tunnelling aside, half is carried below 23 cm⁻¹ and nine tenths below 81, and the lowest three branches carry 67%. With tunnelling, the conductivity within such a grain is 0.34 W/(m K) along a, 0.39 along b and 0.36 along c. Tunnelling isn't calculated again for the mean values without four-phonon scattering and with one isotope of each element, but is held at 0.20 W/(m K).", "By the fitted force constants, the lowest optical mode at Γ is 40 cm⁻¹, moving the atoms mostly along a, with 52% of its kinetic energy on Br (24% on Br2 and 20% on Br3), 35% on Cd and 13% on Ba; and the lowest mode of the waves that double the cell, at q = (1/2, 0, 1/2), is 22 cm⁻¹, with 58% of its kinetic energy on Br (37% on Br1 and 10% on Br2), 31% on Ba and 12% on Cd. Under 40 cm⁻¹ the fit can be off by tens of cm⁻¹, and can hide a weak instability. A mode can be low because its atoms are heavy, so these shares needn't show which atom is held most loosely.", "At 600 K its phonons are strongly damped. Heat then also shifts their frequencies, which is left out, and can change the value by a third or more.", "A separate calculation of its harmonic spectrum, by frozen waves, found no imaginary mode at its own wavevectors."]}, "run_times": {"this_property": ["Drawing of randomly displaced supercells: 1 s on 4 vCPUs (Intel Xeon).", "r²SCAN+rVV10 single point, 82 runs: from 6 s (54 atoms, 2 k-points) to 38 s (90 atoms, 4 k-points) on 16 vCPUs, summing to 22 min.", "r²SCAN DFPT permittivity and Born charges with their ground state (18 atoms, 24 k-points, further k-points of its own for the field's response): 39 s on 16 vCPUs (Intel Xeon).", "phono3py and FourPhonon, phonon Boltzmann transport with three-phonon scattering and randomly sampled four-phonon processes, after a fit of force constants to given forces (18 atoms, 405 three-phonon q-points): 5.9 min on 16 vCPUs (Intel Xeon).", "Together these used 7.7 vCPU-hours."]}}